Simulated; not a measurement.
{"material": "Rh(111) on Pt₂Si(101) (ThH₂ structure)", "family": "metal films on ceramics with which they would react", "design": {"metal": "Rh(111)", "substrate": "Pt2Si(101)"}, "interface": "Rh(111) on Pt₂Si(101) (ThH₂ structure)", "metal_structure": "fcc", "model": "A clean film on a clean face, at 0 K. It is strained to a common cell with at least six of its atoms to a layer, and never to a smaller one or a multiple of that, even where the two lattices match, so it usually meets the face at many different sites. The work of adhesion is the work to part them, or twice the metal's surface energy if that is less. The contact angle follows from it by the Young–Dupré equation.", "method": "r²SCAN+rVV10 with PAW at 450 eV, in the DFT code. The learned potential PET-MAD searched for the face's reconstruction and the film's placing, and DFT relaxed the lowest that it found, with the ceramic's lower half held and the film's outer layers rigid. There is no dipole correction. Each material's crystal and surface energy, and an insulator's band edges, were calculated once beforehand, and aren't among this design's timed runs.", "check_against_measurements": {"summary": "This method failed its check. On 45 pairs that would react, changes in the work of adhesion were 1.3 J/m² from those of liquid drops, mostly read at second hand, where 0.45 was allowed and predicting none gives 0.94. Under half of the large changes had the right sign. The drops' works were divided by 0.78, for temperature. A real drop lies on the products of its reaction, while this film lies on the unreacted crystal. The angle was not scored, and the height and any barrier are unchecked.", "properties": {}}, "work_of_adhesion_J_per_m2": 3.4, "work_to_part_J_per_m2": 3.4, "work_to_part_before_sides_relax_J_per_m2": 3.74, "work_to_part_by_PET_MAD_J_per_m2": 2.76, "given_back_as_sides_relax_J_per_m2": {"film": 0.28, "ceramic": 0.06}, "contact_angle_degrees": 74, "metal_surface_energy_J_per_m2": 2.67, "ceramic_surface_energy_mean_of_both_faces_J_per_m2": 1.71, "first_layer_above_highest_ceramic_atom_angstrom": 2.13, "first_layer_to_nearest_ceramic_atom": {"Rh–Pt": {"least_angstrom": 2.5, "mean_angstrom": 2.67, "film_atoms": 9, "film_atoms_near_the_least": 9, "near_means_within_angstrom": 0.35}, "Rh–Si": {"least_angstrom": 2.57, "mean_angstrom": 3.03, "film_atoms": 9, "film_atoms_near_the_least": 3, "near_means_within_angstrom": 0.35}}, "in_the_top_angstrom_of_a_cell_of_the_bare_face": "1 Pt and 1 Si", "area_angstrom2": 56.0, "film_principal_strains": [0.0229, -0.0208], "angle_as_laid_between_film_shortest_in_plane_bond_and_face_shortest_repeat_degrees": 0.0, "k_mesh": [4, 4, 1], "crystals": ["Pt₂Si is indexed in I4/mmm, with a = 3.935 Å, c = 5.933 Å, as DFT relaxed it. It started from the Crystallography Open Database's entry 1539010, which PET-MAD relaxed first."], "structure_relaxed_by_PET_MAD": {"cell_angstrom": [[3.806, 6.887, 0.0], [-8.134, 0.0, 0.0], [0.0, 0.0, 27.588]], "elements": ["Pt", "Pt", "Pt", "Pt", "Si", "Si", "Si", "Si", "Pt", "Pt", "Pt", "Pt", "Pt", "Pt", "Pt", "Pt", "Si", "Si", "Si", "Si", "Pt", "Pt", "Pt", "Pt", "Pt", "Pt", "Pt", "Pt", "Si", "Si", "Si", "Si", "Pt", "Pt", "Pt", "Pt", "Rh", "Rh", "Rh", "Rh", "Rh", "Rh", "Rh", "Rh", "Rh", "Rh", "Rh", "Rh", "Rh", "Rh", "Rh", "Rh", "Rh", "Rh", "Rh", "Rh", "Rh", "Rh", "Rh", "Rh", "Rh", "Rh", "Rh", "Rh", "Rh", "Rh", "Rh", "Rh", "Rh", "Rh", "Rh", "Rh"], "positions_angstrom": [[-0.665, 2.613, 5.5], [-4.732, 2.613, 5.5], [1.238, 6.057, 5.5], [-2.829, 6.057, 5.5], [-2.668, 1.473, 6.004], [-6.735, 1.473, 6.004], [-0.765, 4.917, 6.004], [-4.832, 4.917, 6.004], [-0.567, 0.312, 6.941], [-4.634, 0.312, 6.941], [1.336, 3.756, 6.941], [-2.731, 3.756, 6.941], [-2.601, 1.436, 8.523], [-6.668, 1.436, 8.523], [-0.697, 4.88, 8.523], [-4.764, 4.88, 8.523], [-0.521, 0.288, 9.353], [-4.588, 0.288, 9.353], [1.382, 3.732, 9.353], [-2.685, 3.732, 9.353], [-0.616, 2.588, 10.186], [-4.688, 2.599, 10.187], [1.294, 6.027, 10.193], [-2.792, 6.029, 10.188], [-0.503, 0.283, 11.778], [-4.574, 0.282, 11.728], [1.397, 3.722, 11.776], [-2.665, 3.722, 11.767], [-0.57, 2.566, 12.759], [-4.631, 2.57, 12.784], [1.358, 5.995, 12.806], [-2.734, 6.004, 12.783], [-2.597, 1.418, 13.295], [-6.62, 1.415, 13.304], [-0.676, 4.891, 13.293], [-4.729, 4.864, 13.35], [-4.774, 6.404, 15.563], [0.678, 6.366, 15.201], [-2.256, 10.963, 15.56], [-2.089, 6.376, 15.194], [3.193, 10.941, 15.695], [-3.567, 8.712, 15.694], [0.489, 10.969, 15.562], [1.951, 8.691, 15.696], [-0.799, 8.706, 15.204], [-4.856, 7.907, 17.792], [0.526, 7.925, 17.713], [-6.168, 5.654, 17.69], [-2.118, 7.912, 17.705], [-0.723, 5.666, 17.713], [-3.571, 10.233, 17.791], [-3.408, 5.641, 17.7], [1.805, 10.24, 17.782], [-0.882, 10.213, 17.699], [3.19, 9.473, 19.901], [0.478, 9.473, 19.901], [1.921, 7.177, 19.901], [-2.233, 9.473, 19.901], [-0.79, 7.177, 19.901], [0.652, 4.881, 19.901], [-3.502, 7.177, 19.901], [-2.059, 4.881, 19.901], [-4.771, 4.881, 19.901], [-4.828, 6.412, 22.088], [0.594, 6.412, 22.088], [-2.291, 11.003, 22.088], [-2.117, 6.412, 22.088], [3.132, 11.003, 22.088], [-3.56, 8.707, 22.088], [0.42, 11.003, 22.088], [1.863, 8.707, 22.088], [-0.848, 8.707, 22.088]]}, "structure_relaxed_by_DFT": {"cell_angstrom": [[3.806, 6.887, 0.0], [-8.134, 0.0, 0.0], [0.0, 0.0, 27.588]], "elements": ["Pt", "Pt", "Pt", "Pt", "Si", "Si", "Si", "Si", "Pt", "Pt", "Pt", "Pt", "Pt", "Pt", "Pt", "Pt", "Si", "Si", "Si", "Si", "Pt", "Pt", "Pt", "Pt", "Pt", "Pt", "Pt", "Pt", "Si", "Si", "Si", "Si", "Pt", "Pt", "Pt", "Pt", "Rh", "Rh", "Rh", "Rh", "Rh", "Rh", "Rh", "Rh", "Rh", "Rh", "Rh", "Rh", "Rh", "Rh", "Rh", "Rh", "Rh", "Rh", "Rh", "Rh", "Rh", "Rh", "Rh", "Rh", "Rh", "Rh", "Rh", "Rh", "Rh", "Rh", "Rh", "Rh", "Rh", "Rh", "Rh", "Rh"], "positions_angstrom": [[-0.665, 2.613, 5.5], [-4.732, 2.613, 5.5], [1.238, 6.057, 5.5], [-2.829, 6.057, 5.5], [-2.668, 1.473, 6.004], [-6.735, 1.473, 6.004], [-0.765, 4.917, 6.004], [-4.832, 4.917, 6.004], [-0.567, 0.312, 6.941], [-4.634, 0.312, 6.941], [1.336, 3.756, 6.941], [-2.731, 3.756, 6.941], [-2.601, 1.436, 8.523], [-6.668, 1.436, 8.523], [-0.697, 4.88, 8.523], [-4.764, 4.88, 8.523], [-0.521, 0.288, 9.353], [-4.588, 0.288, 9.353], [1.382, 3.732, 9.353], [-2.685, 3.732, 9.353], [-0.61, 2.584, 10.183], [-4.679, 2.597, 10.184], [1.302, 6.023, 10.192], [-2.786, 6.023, 10.184], [-0.487, 0.283, 11.76], [-4.56, 0.272, 11.705], [1.405, 3.705, 11.761], [-2.641, 3.708, 11.752], [-0.546, 2.549, 12.843], [-4.614, 2.562, 12.769], [1.387, 5.976, 12.798], [-2.722, 5.986, 12.767], [-2.594, 1.393, 13.254], [-6.587, 1.391, 13.268], [-0.657, 4.898, 13.255], [-4.71, 4.851, 13.314], [-4.765, 6.379, 15.5], [0.652, 6.381, 15.229], [-2.229, 10.968, 15.499], [-2.044, 6.374, 15.223], [3.203, 10.925, 15.614], [-3.561, 8.709, 15.606], [0.469, 10.977, 15.5], [1.969, 8.691, 15.612], [-0.778, 8.668, 15.222], [-4.845, 7.911, 17.71], [0.554, 7.919, 17.641], [-6.139, 5.637, 17.635], [-2.12, 7.912, 17.635], [-0.704, 5.644, 17.643], [-3.569, 10.219, 17.709], [-3.4, 5.631, 17.641], [1.825, 10.226, 17.701], [-0.871, 10.21, 17.641], [3.2, 9.466, 19.824], [0.489, 9.466, 19.824], [1.932, 7.171, 19.824], [-2.222, 9.466, 19.824], [-0.78, 7.171, 19.824], [0.663, 4.875, 19.824], [-3.491, 7.171, 19.824], [-2.048, 4.875, 19.824], [-4.76, 4.875, 19.824], [-4.818, 6.405, 22.011], [0.605, 6.405, 22.011], [-2.28, 10.997, 22.011], [-2.106, 6.405, 22.011], [3.143, 10.997, 22.011], [-3.549, 8.701, 22.011], [0.431, 10.997, 22.011], [1.874, 8.701, 22.011], [-0.838, 8.701, 22.011]]}, "notes_on_the_results": {"warnings": ["By PET-MAD's energies of known phases, these two would react, by 0.05 eV an atom. This is their contact before any new phase has grown."]}, "run_times": ["search of a film's placings with PET-MAD (72 atoms): 42 s on 16 vCPUs (AMD EPYC).", "r²SCAN+rVV10 relaxation of a slab, 5 runs (36 to 72 atoms): 20 to 384 s each on 16 vCPUs (AMD EPYC, Intel Xeon)."]}